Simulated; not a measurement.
{"formula": "Cs2RbYF6", "space_group": "Fm-3m", "property": "Seebeck coefficient against doping and temperature", "of": {"carriers": "holes"}, "method": {"name": "Boltzmann equation at a constant relaxation time, on HSE06's bands with spin–orbit coupling, as our own script fitted them to its levels and r²SCAN's", "program": "The DFT code and BoltzTraP2 26.3.1", "known_error": "In our only tests with gaps over 1 eV in r²SCAN, on three oxides and TiCoSb, whose gaps reach 2.2 eV, it fell short of all 14 measured coefficients, typically by a third."}, "notes": ["BoltzTraP2 interpolated the bands from 49 k-points that symmetry leaves distinct, and misses further points near the edges by about 3 meV.", "Each mass is that of one parabolic band with as many holes and the same conductivity or Seebeck coefficient.", "While one sign of carrier conducts, the coefficient depends on how the relaxation time changes with energy, and not on its length. The second set of values has scattering in proportion to the density of states, which in doped crystals missed measurements by more, nearly always falling short, and sometimes had the wrong sign.", "Doping only moves the Fermi level in the static crystal's bands, which is crude at 10²¹ per cm³. Phonon drag and polarons are left out, and whether the crystal can be so doped or so heated isn't calculated.", "The remaining notes are on the crystal's structure and ground state.", "A real form can lie above another if it is made at high pressure or temperature. DFT can also misrank two forms, as r²SCAN puts rutile above anatase, and hcp Co above bcc.", "The gap of a halide in r²SCAN is typically 25 to 35% too narrow, by our tests."], "caution": "Some of these results are doubtful; see the notes after them.", "values": {"net_doping_per_cm3": [1e+18, 1e+19, 1e+20, 1e+21], "seebeck_coefficient_microvolt_per_K": {"300 K": [810, 612, 414, 222], "600 K": [896, 698, 499, 302], "900 K": [932, 734, 536, 338]}, "seebeck_coefficient_with_scattering_by_density_of_states_microvolt_per_K": {"300 K": [736, 538, 340, 150], "600 K": [858, 660, 462, 268], "900 K": [924, 726, 528, 332]}, "conductivity_over_relaxation_time_1e18_per_ohm_m_s": {"300 K": [0.0063, 0.062, 0.62, 5.6], "600 K": [0.0032, 0.032, 0.32, 3.1], "900 K": [0.0023, 0.023, 0.23, 2.3]}, "fermi_level_below_the_valence_band_top_eV": {"300 K": [-0.19, -0.13, -0.07, -0.01], "600 K": [-0.45, -0.33, -0.21, -0.09], "900 K": [-0.71, -0.54, -0.36, -0.18]}, "conductivity_mass_in_electron_masses": {"300 K": [4.5, 4.5, 4.6, 5.1], "600 K": [8.8, 8.8, 8.8, 9.2], "900 K": [12, 12, 12, 12]}, "seebeck_mass_in_electron_masses": {"300 K": [12, 12, 12, 12], "600 K": [11, 11, 11, 11], "900 K": [10, 10, 10, 9.9]}, "highest_power_factor_over_relaxation_time_1e10_W_per_m_K2_s": {"300 K": 27, "600 K": 28, "900 K": 26}, "doping_at_that_power_factor_per_cm3": {"300 K": 1e+21, "600 K": 1e+21, "900 K": 1e+21}, "seebeck_coefficient_at_that_power_factor_microvolt_per_K": {"300 K": 222, "600 K": 302, "900 K": 338}, "gap_of_these_bands_eV": 8.37}, "structure": {"cell": {"a": 9.652}, "sites": [["Cs", "8c", 0.25, 0.25, 0.25], ["Rb", "4a", 0, 0, 0], ["Y", "4b", 0.5, 0.5, 0.5], ["F", "24e", 0.2758, 0, 0]], "relaxed_in": "r²SCAN", "starting_structure": "a measured one from the Crystallography Open Database"}, "ground_state": {"method": "r²SCAN", "program": "dft", "energy_above_hull_meV_per_atom": 11, "magnetic_order": "none"}, "notes_on_the_results": {"notes": ["The bands are r²SCAN's, corrected by a fit to HSE06's own levels at 38 k-points. Near the edges the fit misses a point that is left out of it by about 1 meV, on average.", "The bands have a gap of 8.37 eV, against a gap of 7.18 eV in r²SCAN with spin–orbit coupling.", "Within 0.3 eV of their top, the valence bands have maxima at X (3 valleys), at Γ (one valley, 0.01 eV lower), at W (one valley, 0.05 eV lower), at Γ (one valley, shared by 2 bands, 0.06 eV lower) and further off at other points. Valleys with a barrier of under 15 meV between them count as one.", "The highest power factor is sought among the dopings of 10¹⁷ to 10²¹ per cm³ that give the coefficient the carriers' own sign, and leave the Fermi level within 0.5 eV of the gap. At 300, 600 and 900 K it is still rising at one of those limits.", "The remaining notes are on the crystal's structure and ground state.", "The crystal lies 11 meV per atom above another structure of this formula, one from Alexandria in space group P-1."]}, "run_times": {"this_property": ["r²SCAN+SOC single point with band energies, 2 runs (10 atoms, 4×4×4 k-mesh): 8 s (bands at 16 k-points) and 15 s (bands at 55 k-points) on 16 vCPUs (AMD EPYC).", "r²SCAN+SOC single point with band energies, 3 runs (10 atoms, 4×4×4 k-mesh): from 10 s (bands at 4 k-points) to 12 s (bands at 3 k-points) on 4 vCPUs (AMD EPYC), summing to 34 s.", "Gaussian-process model of a hybrid's correction to the bands, 3 runs: 1 to 2 s each on 4 vCPUs (AMD EPYC), summing to 4 s.", "HSE06+SOC single point with band energies, 2 runs (10 atoms, 3×3×3 k-mesh, light settings): 45 s (bands at 19 k-points) and 48 s (bands at 15 k-points) on 16 vCPUs (AMD EPYC).", "BoltzTraP2, band interpolation and Boltzmann transport (10 atoms, 19 bands, 49 irreducible k-points): 9 s on 4 vCPUs (AMD EPYC).", "BoltzTraP2, band interpolation and search for valleys (10 atoms, 19 bands, 49 irreducible k-points): 3 s on 4 vCPUs (AMD EPYC).", "Together these used 34 vCPU-minutes."]}}